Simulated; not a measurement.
{"pair": "H–Os", "atomic_numbers": [1, 76], "series": ["Short-range repulsion between H and another atom", "Short-range repulsion between Os and another atom"], "about": "The energy of two neutral atoms as they're pushed together, over that of the separate atoms in the same method. It sets how an ion scatters and slows in plasma etching, sputtering and implantation. Each value is that of the lowest electronic state found with the nuclei at rest. A real collision can be too fast to stay in that state, and can eject electrons, and in a solid the neighbours change the last few eV.", "method": "All-electron calculations in PySCF, spin-unrestricted, with scalar relativity (spin-free X2C), Gaussian nuclei, density fitting and no spin–orbit coupling. The basis is Dyall's uncontracted all-electron triple-zeta one, to which we added even-tempered diffuse functions, and d and f functions in its gaps. It has no counterpoise correction. Of the functionals, r²SCAN is the main one, and only ωB97M-V has a term for dispersion.", "search": "At each distance r²SCAN searched the spins and the numbers of filled σ, π, δ and φ orbitals, in the like double-zeta basis, with real orbitals and the symmetry C2v. It moved one electron at a time, tried the neighbouring distances' configurations and orbitals, and tried opposite spins on the two atoms. The other methods ranked up to twelve of its configurations within 2 eV of its lowest, in that basis. Its own lowest few and each of theirs were then run in the triple-zeta basis, where each method gives its lowest. They all start from r²SCAN's orbitals, so they can miss a state that it puts higher or lacks, as where Hartree–Fock would part the two spins further, or slide into another of the same symmetry. No solution's stability was tested, so one may be a saddle point, and too high. For each free atom, up to eight within 2 eV were run in every method. A d-block atom was also run from every high-spin filling of its s and d orbitals, and of their hybrids. Under about 100 eV, Hartree–Fock then made a like search of its own for the pair, and gives the lower of its two results. MP2 and CCSD(T) weren't run on that search's states.", "correlated_methods": "CCSD(T) is unrestricted MP2 in the triple-zeta basis, plus the difference between CCSD(T) and MP2 in the double-zeta one, without its highest empty orbitals. For the pair it's the lowest over the configurations that are lowest in r²SCAN, ωB97M-V or MP2. A run with an amplitude over 0.6 has broken down, and isn't counted, for the pair or for an atom. CCSD(T) also needs the same Hartree–Fock determinant in both bases. So under 100 eV it isn't given where a jump in the difference between their MP2 correlation energies suggests otherwise, as at about 0.2% of points. MP2 and CCSD(T) correlate the outer 31 of the 77 electrons, and are given only at distances where a gap still lies between those and the rest. In MP2 tests of four heavy pairs that freeze shallow shells, that raised the repulsion by up to 4% at 20 to 110 eV, and by up to 16% at a few eV.", "formulas": "ZBL, Kr–C and Molière aren't calculations of this pair. They're the general screened Coulomb formulas that simulators of sputtering and implantation use, with the last two on Firsov's screening length, as in SDTrimSP's manual (Mutzke et al., report IPP 2019-02).", "numerical_checks": "A sample of 89 pairs was searched again, about twice as widely. Atoms with open d shells are the hardest to search, and there is one such atom in 39 of those pairs, and two in 14. Of the sample's 1845 distances, the second search was over 0.05 eV lower at 5 (at worst by 0.08 eV, for Mg–La at 2.2 Å, or 4% of its energy of 2.11 eV), and the first at 4 (at worst by 0.12 eV, for Br–Zr at 2 Å, or 7.1% of its energy of -1.67 eV). At 24 test geometries of 12 pairs, a much finer grid, exact integrals on the same density, and dropping fewer nearly dependent functions each moved r²SCAN's repulsion by at most 0.004 eV, and at most 0.7%.", "lab_check": "This sort of pair hasn't been checked against measurements, which we have only for pairs of noble gases. Pairs of noble gases missed our check against 26 curves of 14 pairs, which were fitted to the scattering of fast beams between 1954 and 1974, and mostly come from one review (Leonas, Sov. Phys. Usp. 15, 266 (1973)). At the middles of those curves, from 0.4 to 78 eV, r²SCAN's closest approach is off by a mean 5.4% (the mark was 5%, the signed mean is +3.7% and the worst 13%), CCSD(T)'s by 5.4% and the ZBL formula's by 9.7%. In its changes between pairs, of a mean 0.61 Å, r²SCAN is off by 21% (the mark was a third), with the right sign in 219 of the 222 over 0.1 Å.", "doubts": ["All the methods lack spin–orbit coupling, which is strong in Os. In rough tests of six pairs with W, Pt, Pb or Bi (smeared r²SCAN without spin, in the double-zeta basis), it raised the repulsion by 8 to 48% at 2 to 5 eV, and moved it by up to 5% near 35 eV, and by at most 0.6% over 200 eV. So the last few eV are probably too low, and the free atom's spin needn't be the real one's.", "Some of these results are doubtful; see the notes after them."], "free_atoms_in_r²SCAN": {"H": {"spin": 1, "highest_filled_level_eV": -8.03}, "Os": {"spin": 4, "highest_filled_level_eV": -5.02}}, "energies_eV": [{"distance_Å": 0.07, "r²SCAN": 8261.5, "LDA": 8261.0, "PBE0": 8261.0, "ωB97M-V": 8261.3, "Hartree–Fock": 8261.9, "MP2": 8260.6, "CCSD(T)": 8260.7, "ZBL": 9110.7, "Kr–C": 8694.8, "Molière": 8288.4}, {"distance_Å": 0.1, "r²SCAN": 4704.3, "LDA": 4703.6, "PBE0": 4703.8, "ωB97M-V": 4704.1, "Hartree–Fock": 4704.6, "MP2": 4703.5, "CCSD(T)": 4703.5, "ZBL": 5297.4, "Kr–C": 4955.9, "Molière": 4739.6}, {"distance_Å": 0.125, "r²SCAN": 3219.8, "LDA": 3218.9, "PBE0": 3219.3, "ωB97M-V": 3219.5, "Hartree–Fock": 3220.1, "MP2": 3218.9, "CCSD(T)": 3218.9, "ZBL": 3673.5, "Kr–C": 3391.6, "Molière": 3249.4}, {"distance_Å": 0.15, "r²SCAN": 2304.2, "LDA": 2303.4, "PBE0": 2303.8, "ωB97M-V": 2304.0, "Hartree–Fock": 2304.5, "MP2": 2303.3, "CCSD(T)": 2303.3, "ZBL": 2674.2, "Kr–C": 2444.2, "Molière": 2346.5}, {"distance_Å": 0.2, "r²SCAN": 1280.0, "LDA": 1279.6, "PBE0": 1279.8, "ωB97M-V": 1279.8, "Hartree–Fock": 1280.2, "MP2": 1278.9, "CCSD(T)": 1279.0, "ZBL": 1556.6, "Kr–C": 1404.6, "Molière": 1360.9}, {"distance_Å": 0.25, "r²SCAN": 777.7, "LDA": 777.3, "PBE0": 777.6, "ωB97M-V": 777.5, "Hartree–Fock": 778.2, "MP2": 776.7, "CCSD(T)": 776.8, "ZBL": 982.9, "Kr–C": 880.6, "Molière": 869.5}, {"distance_Å": 0.3, "r²SCAN": 508.8, "LDA": 508.2, "PBE0": 508.7, "ωB97M-V": 508.7, "Hartree–Fock": 509.8, "MP2": 507.8, "CCSD(T)": 508.0, "ZBL": 655.3, "Kr–C": 584.1, "Molière": 593.0}, {"distance_Å": 0.35, "r²SCAN": 350.2, "LDA": 349.3, "PBE0": 350.1, "ωB97M-V": 350.1, "Hartree–Fock": 351.4, "MP2": 349.3, "CCSD(T)": 349.5, "ZBL": 454.7, "Kr–C": 403.2, "Molière": 423.4}, {"distance_Å": 0.4, "r²SCAN": 248.5, "LDA": 247.5, "PBE0": 248.4, "ωB97M-V": 248.4, "Hartree–Fock": 250.0, "MP2": 247.7, "CCSD(T)": 247.9, "ZBL": 325.5, "Kr–C": 286.8, "Molière": 312.4}, {"distance_Å": 0.45, "r²SCAN": 179.6, "LDA": 178.6, "PBE0": 179.5, "ωB97M-V": 179.6, "Hartree–Fock": 181.2, "MP2": 178.8, "CCSD(T)": 179.1, "ZBL": 239.0, "Kr–C": 208.9, "Molière": 236.2}, {"distance_Å": 0.5, "r²SCAN": 131.4, "LDA": 130.5, "PBE0": 131.4, "ωB97M-V": 131.4, "Hartree–Fock": 133.0, "MP2": 130.7, "CCSD(T)": 131.0, "ZBL": 179.1, "Kr–C": 155.3, "Molière": 181.8}, {"distance_Å": 0.6, "r²SCAN": 72.45, "LDA": 71.68, "PBE0": 72.4, "ωB97M-V": 72.41, "Hartree–Fock": 74.04, "MP2": 71.9, "CCSD(T)": 72.16, "ZBL": 105.8, "Kr–C": 89.92, "Molière": 111.9}, {"distance_Å": 0.7, "r²SCAN": 40.91, "LDA": 40.15, "PBE0": 40.87, "ωB97M-V": 40.87, "Hartree–Fock": 42.52, "MP2": 40.48, "CCSD(T)": 40.72, "ZBL": 65.74, "Kr–C": 54.76, "Molière": 71.31}, {"distance_Å": 0.8, "r²SCAN": 23.06, "LDA": 22.3, "PBE0": 23.05, "ωB97M-V": 23.07, "Hartree–Fock": 24.75, "MP2": 22.75, "CCSD(T)": 22.97, "ZBL": 42.45, "Kr–C": 34.66, "Molière": 46.52}, {"distance_Å": 0.9, "r²SCAN": 12.49, "LDA": 11.74, "PBE0": 12.52, "ωB97M-V": 12.54, "Hartree–Fock": 14.27, "MP2": 12.27, "CCSD(T)": 12.47, "ZBL": 28.23, "Kr–C": 22.6, "Molière": 30.87}, {"distance_Å": 1.0, "r²SCAN": 6.054, "LDA": 5.315, "PBE0": 6.104, "ωB97M-V": 6.141, "Hartree–Fock": 7.894, "MP2": 5.905, "CCSD(T)": 6.08, "ZBL": 19.22, "Kr–C": 15.08, "Molière": 20.75}, {"distance_Å": 1.1, "r²SCAN": 2.097, "LDA": 1.373, "PBE0": 2.164, "ωB97M-V": 2.204, "Hartree–Fock": 3.961, "MP2": 2.022, "CCSD(T)": 2.156, "ZBL": 13.34, "Kr–C": 10.25, "Molière": 14.09}, {"distance_Å": 1.2, "r²SCAN": -0.316, "LDA": -1.017, "PBE0": -0.231, "ωB97M-V": -0.191, "Hartree–Fock": 1.553, "MP2": -0.306, "CCSD(T)": -0.221, "ZBL": 9.416, "Kr–C": 7.061, "Molière": 9.647}, {"distance_Å": 1.3, "r²SCAN": -1.741, "LDA": -2.411, "PBE0": -1.634, "ωB97M-V": -1.594, "Hartree–Fock": 0.123, "MP2": -1.63, "CCSD(T)": -1.603, "ZBL": 6.744, "Kr–C": 4.921, "Molière": 6.652}], "closest_approach": {"about": "The turning point of a head-on collision with that energy in the centre-of-mass frame, by interpolating each method's energies.", "values": [{"energy_eV": 1, "distance_Å": {"r²SCAN": 1.139, "LDA": 1.113, "PBE0": 1.142, "ωB97M-V": 1.144, "Hartree–Fock": 1.226, "MP2": 1.138, "CCSD(T)": 1.142, "ZBL": 1.957, "Kr–C": 1.768, "Molière": 1.832}, "formulas'_errors_in_%_of_r²SCAN's_distance": {"ZBL": 71.8, "Kr–C": 55.2, "Molière": 60.8}, "of_the_methods_but_Hartree–Fock": {"spread_in_%_of_r²SCAN's_distance": 2.7, "against_ZBL": "all stop the atoms closer together"}}, {"energy_eV": 3, "distance_Å": {"r²SCAN": 1.072, "LDA": 1.053, "PBE0": 1.074, "ωB97M-V": 1.075, "Hartree–Fock": 1.136, "MP2": 1.07, "CCSD(T)": 1.074, "ZBL": 1.56, "Kr–C": 1.441, "Molière": 1.52}, "formulas'_errors_in_%_of_r²SCAN's_distance": {"ZBL": 45.5, "Kr–C": 34.4, "Molière": 41.7}, "of_the_methods_but_Hartree–Fock": {"spread_in_%_of_r²SCAN's_distance": 2.1, "against_ZBL": "all stop the atoms closer together"}}, {"energy_eV": 10, "distance_Å": {"r²SCAN": 0.933, "LDA": 0.923, "PBE0": 0.934, "ωB97M-V": 0.934, "Hartree–Fock": 0.961, "MP2": 0.93, "CCSD(T)": 0.933, "ZBL": 1.182, "Kr–C": 1.106, "Molière": 1.19}, "formulas'_errors_in_%_of_r²SCAN's_distance": {"ZBL": 26.7, "Kr–C": 18.6, "Molière": 27.6}, "of_the_methods_but_Hartree–Fock": {"spread_in_%_of_r²SCAN's_distance": 1.2, "against_ZBL": "all stop the atoms closer together"}}, {"energy_eV": 30, "distance_Å": {"r²SCAN": 0.755, "LDA": 0.75, "PBE0": 0.754, "ωB97M-V": 0.754, "Hartree–Fock": 0.764, "MP2": 0.752, "CCSD(T)": 0.754, "ZBL": 0.885, "Kr–C": 0.833, "Molière": 0.907}, "formulas'_errors_in_%_of_r²SCAN's_distance": {"ZBL": 17.2, "Kr–C": 10.4, "Molière": 20.2}, "of_the_methods_but_Hartree–Fock": {"spread_in_%_of_r²SCAN's_distance": 0.6, "against_ZBL": "all stop the atoms closer together"}}, {"energy_eV": 100, "distance_Å": {"r²SCAN": 0.545, "LDA": 0.544, "PBE0": 0.545, "ωB97M-V": 0.545, "Hartree–Fock": 0.548, "MP2": 0.544, "CCSD(T)": 0.544, "ZBL": 0.611, "Kr–C": 0.58, "Molière": 0.624}, "formulas'_errors_in_%_of_r²SCAN's_distance": {"ZBL": 12.2, "Kr–C": 6.4, "Molière": 14.5}, "of_the_methods_but_Hartree–Fock": {"spread_in_%_of_r²SCAN's_distance": 0.2, "against_ZBL": "all stop the atoms closer together"}}, {"energy_eV": 300, "distance_Å": {"r²SCAN": 0.3721, "LDA": 0.3717, "PBE0": 0.3721, "ωB97M-V": 0.3721, "Hartree–Fock": 0.3728, "MP2": 0.3717, "CCSD(T)": 0.3718, "ZBL": 0.4129, "Kr–C": 0.3932, "Molière": 0.407}, "formulas'_errors_in_%_of_r²SCAN's_distance": {"ZBL": 10.9, "Kr–C": 5.7, "Molière": 9.4}, "of_the_methods_but_Hartree–Fock": {"spread_in_%_of_r²SCAN's_distance": 0.1, "against_ZBL": "all stop the atoms closer together"}}, {"energy_eV": 1000, "distance_Å": {"r²SCAN": 0.2238, "LDA": 0.2237, "PBE0": 0.2238, "ωB97M-V": 0.2238, "Hartree–Fock": 0.2238, "MP2": 0.2237, "CCSD(T)": 0.2237, "ZBL": 0.248, "Kr–C": 0.2357, "Molière": 0.2334}, "formulas'_errors_in_%_of_r²SCAN's_distance": {"ZBL": 10.8, "Kr–C": 5.3, "Molière": 4.3}, "of_the_methods_but_Hartree–Fock": {"spread_in_%_of_r²SCAN's_distance": 0.0, "against_ZBL": "all stop the atoms closer together"}}, {"energy_eV": 3000, "distance_Å": {"r²SCAN": 0.1301, "LDA": 0.13, "PBE0": 0.1301, "ωB97M-V": 0.1301, "Hartree–Fock": 0.1301, "MP2": 0.1301, "CCSD(T)": 0.13, "ZBL": 0.1406, "Kr–C": 0.134, "Molière": 0.1308}, "formulas'_errors_in_%_of_r²SCAN's_distance": {"ZBL": 8.1, "Kr–C": 3.0, "Molière": 0.6}, "of_the_methods_but_Hartree–Fock": {"spread_in_%_of_r²SCAN's_distance": 0.0, "against_ZBL": "all stop the atoms closer together"}}]}, "momentum_transfer_cross_section": {"about": "The classical scattering integral of 1 − cos θ over the impact area, at that energy in the centre-of-mass frame, by our own quadrature. A calculated curve counts only where it's positive, so the pair's attraction is left out. The nuclear stopping is the energy that the moving atom loses to one at rest, integrated over the impact area, and so is that area times half its loss in a head-on collision. It's for the elements' mean masses, and leaves out electronic stopping.", "values": [{"energy_eV": 100, "area_Å²": {"r²SCAN": 1.18, "LDA": 1.17, "PBE0": 1.18, "ωB97M-V": 1.18, "Hartree–Fock": 1.19, "MP2": 1.18, "CCSD(T)": 1.18, "ZBL": 1.5, "Kr–C": 1.35, "Molière": 1.59}, "formulas'_errors_in_%_of_r²SCAN's_area": {"ZBL": 27.4, "Kr–C": 14.1, "Molière": 34.6}, "nuclear_stopping": {"H on Os": {"energy_in_the_laboratory_eV": 101, "eV_Å²": {"r²SCAN": 1.24, "ZBL": 1.59}}, "Os on H": {"energy_in_the_laboratory_eV": 18972, "eV_Å²": {"r²SCAN": 235.0, "ZBL": 299.0}}}}, {"energy_eV": 300, "area_Å²": {"r²SCAN": 0.589, "LDA": 0.588, "PBE0": 0.589, "ωB97M-V": 0.589, "Hartree–Fock": 0.592, "MP2": 0.588, "CCSD(T)": 0.588, "ZBL": 0.722, "Kr–C": 0.653, "Molière": 0.732}, "formulas'_errors_in_%_of_r²SCAN's_area": {"ZBL": 22.5, "Kr–C": 10.8, "Molière": 24.1}, "nuclear_stopping": {"H on Os": {"energy_in_the_laboratory_eV": 302, "eV_Å²": {"r²SCAN": 1.86, "ZBL": 2.28}}, "Os on H": {"energy_in_the_laboratory_eV": 56916, "eV_Å²": {"r²SCAN": 352.0, "ZBL": 431.0}}}}, {"energy_eV": 1000, "area_Å²": {"r²SCAN": 0.229, "LDA": 0.229, "PBE0": 0.229, "ωB97M-V": 0.229, "Hartree–Fock": 0.229, "MP2": 0.229, "CCSD(T)": 0.229, "ZBL": 0.282, "Kr–C": 0.256, "Molière": 0.261}, "formulas'_errors_in_%_of_r²SCAN's_area": {"ZBL": 23.0, "Kr–C": 11.5, "Molière": 14.0}, "nuclear_stopping": {"H on Os": {"energy_in_the_laboratory_eV": 1005, "eV_Å²": {"r²SCAN": 2.42, "ZBL": 2.97}}, "Os on H": {"energy_in_the_laboratory_eV": 189720, "eV_Å²": {"r²SCAN": 456.0, "ZBL": 561.0}}}}, {"energy_eV": 3000, "area_Å²": {"r²SCAN": 0.0848, "LDA": 0.0847, "PBE0": 0.0847, "ωB97M-V": 0.0848, "Hartree–Fock": 0.0847, "MP2": 0.0847, "CCSD(T)": 0.0847, "ZBL": 0.101, "Kr–C": 0.0918, "Molière": 0.089}, "formulas'_errors_in_%_of_r²SCAN's_area": {"ZBL": 19.7, "Kr–C": 8.2, "Molière": 5.1}, "nuclear_stopping": {"H on Os": {"energy_in_the_laboratory_eV": 3016, "eV_Å²": {"r²SCAN": 2.68, "ZBL": 3.21}}, "Os on H": {"energy_in_the_laboratory_eV": 569161, "eV_Å²": {"r²SCAN": 506.0, "ZBL": 606.0}}}}]}, "electronic_states": {"about": "In r²SCAN. The screening is the energy as a share of the bare nuclei's repulsion. The spin is the excess of electrons with one spin over those with the other, or 2S. Where S² is well over S(S + 1), the determinant mixes several spin states, and its spin needn't be the true ground state's. Other methods' spins are given where their lowest configuration's differs. A dipole is positive if the second atom's end is. The next configuration's energy is over the lowest's, and is given only where one that was run lies within 1 eV. It has to differ in its numbers of σ, π, δ or φ electrons, or of doubly filled orbitals.", "values": [{"distance_Å": 0.07, "screening": 0.528, "electrons": "27 σ, 31 π, 15 δ, 4 φ", "spin": 3, "S²": 3.75, "highest_filled_level_eV": -4.92, "dipole_D": 0.0, "next_configuration_eV": 0.21, "starts_tried": 26}, {"distance_Å": 0.1, "screening": 0.43, "electrons": "27 σ, 31 π, 15 δ, 4 φ", "spin": 3, "S²": 3.75, "highest_filled_level_eV": -4.94, "dipole_D": 0.02, "next_configuration_eV": 0.23, "starts_tried": 26}, {"distance_Å": 0.125, "screening": 0.368, "electrons": "27 σ, 31 π, 15 δ, 4 φ", "spin": 3, "S²": 3.75, "highest_filled_level_eV": -4.91, "dipole_D": 0.02, "next_configuration_eV": 0.22, "starts_tried": 25}, {"distance_Å": 0.15, "screening": 0.316, "electrons": "27 σ, 31 π, 15 δ, 4 φ", "spin": 3, "S²": 3.76, "highest_filled_level_eV": -5.28, "dipole_D": 0.07, "next_configuration_eV": 0.22, "starts_tried": 25}, {"distance_Å": 0.2, "screening": 0.234, "electrons": "27 σ, 31 π, 15 δ, 4 φ", "spin": 3, "S²": 3.76, "highest_filled_level_eV": -5.27, "dipole_D": 0.09, "next_configuration_eV": 0.23, "starts_tried": 26}, {"distance_Å": 0.25, "screening": 0.178, "electrons": "27 σ, 31 π, 15 δ, 4 φ", "spin": 3, "S²": 3.76, "highest_filled_level_eV": -5.29, "dipole_D": 0.12, "next_configuration_eV": 0.26, "starts_tried": 26}, {"distance_Å": 0.3, "screening": 0.139, "electrons": "27 σ, 31 π, 15 δ, 4 φ", "spin": 3, "S²": 3.76, "highest_filled_level_eV": -5.36, "dipole_D": 0.17, "next_configuration_eV": 0.23, "starts_tried": 26}, {"distance_Å": 0.35, "screening": 0.112, "electrons": "28 σ, 31 π, 14 δ, 4 φ", "spin": 3, "S²": 3.76, "highest_filled_level_eV": -5.46, "dipole_D": 0.24, "next_configuration_eV": 0.17, "starts_tried": 19}, {"distance_Å": 0.4, "screening": 0.0908, "electrons": "28 σ, 31 π, 14 δ, 4 φ", "spin": 3, "S²": 3.76, "highest_filled_level_eV": -5.58, "dipole_D": 0.31, "next_configuration_eV": 0.14, "starts_tried": 19}, {"distance_Å": 0.45, "screening": 0.0738, "electrons": "28 σ, 31 π, 14 δ, 4 φ", "spin": 3, "S²": 3.76, "highest_filled_level_eV": -5.67, "dipole_D": 0.39, "next_configuration_eV": 0.13, "starts_tried": 19}, {"distance_Å": 0.5, "screening": 0.06, "electrons": "28 σ, 31 π, 14 δ, 4 φ", "spin": 3, "S²": 3.76, "highest_filled_level_eV": -5.71, "dipole_D": 0.45, "next_configuration_eV": 0.11, "starts_tried": 19}, {"distance_Å": 0.6, "screening": 0.0397, "electrons": "28 σ, 31 π, 14 δ, 4 φ", "spin": 3, "S²": 3.77, "highest_filled_level_eV": -5.67, "dipole_D": 0.54, "next_configuration_eV": 0.07, "starts_tried": 19}, {"distance_Å": 0.7, "screening": 0.0262, "electrons": "28 σ, 31 π, 14 δ, 4 φ", "spin": 3, "S²": 3.77, "highest_filled_level_eV": -5.55, "dipole_D": 0.61, "next_configuration_eV": 0.02, "starts_tried": 18}, {"distance_Å": 0.8, "screening": 0.0169, "electrons": "27 σ, 32 π, 14 δ, 4 φ", "spin": 3, "S²": 3.75, "highest_filled_level_eV": -4.39, "dipole_D": 0.49, "next_configuration_eV": 0.02, "starts_tried": 18}, {"distance_Å": 0.9, "screening": 0.0103, "electrons": "27 σ, 32 π, 14 δ, 4 φ", "spin": 3, "S²": 3.75, "highest_filled_level_eV": -4.36, "dipole_D": 0.69, "next_configuration_eV": 0.03, "starts_tried": 18}, {"distance_Å": 1.0, "screening": 0.00553, "electrons": "27 σ, 32 π, 14 δ, 4 φ", "spin": 3, "S²": 3.75, "highest_filled_level_eV": -4.34, "dipole_D": 0.87, "next_configuration_eV": 0.02, "starts_tried": 19}, {"distance_Å": 1.1, "screening": 0.00211, "electrons": "27 σ, 32 π, 14 δ, 4 φ", "spin": 3, "S²": 3.75, "highest_filled_level_eV": -4.32, "dipole_D": 1.02, "next_configuration_eV": 0.01, "starts_tried": 21}, {"distance_Å": 1.2, "screening": -0.000346, "electrons": "28 σ, 31 π, 14 δ, 4 φ", "spin": 3, "S²": 3.76, "highest_filled_level_eV": -4.96, "dipole_D": 1.0, "next_configuration_eV": 0.0, "starts_tried": 22}, {"distance_Å": 1.3, "screening": -0.00207, "electrons": "28 σ, 31 π, 14 δ, 4 φ", "spin": 3, "S²": 3.76, "highest_filled_level_eV": -4.89, "dipole_D": 1.09, "next_configuration_eV": 0.02, "starts_tried": 21}]}, "convergence_with_the_basis": [{"distance_Å": 0.125, "r²SCAN_eV": {"double_zeta": 3221.5, "triple_zeta": 3219.8, "quadruple_zeta": 3219.4}, "triple_over_quadruple_in_%": 0.0}, {"distance_Å": 0.35, "r²SCAN_eV": {"double_zeta": 350.9, "triple_zeta": 350.2, "quadruple_zeta": 350.0}, "triple_over_quadruple_in_%": 0.1}, {"distance_Å": 0.8, "r²SCAN_eV": {"double_zeta": 23.24, "triple_zeta": 23.06, "quadruple_zeta": 22.93}, "triple_over_quadruple_in_%": 0.6}, {"distance_Å": 1.1, "r²SCAN_eV": {"double_zeta": 2.15, "triple_zeta": 2.097, "quadruple_zeta": 2.081}, "triple_over_quadruple_in_%": 0.8}], "against_VASP": {"about": "How close VASP's PAW files can come. These are other runs than those above: r²SCAN without spin and with Fermi smearing of 0.3 eV, for the pair and its atoms, so that both codes treat spin and occupations alike. The values are free energies. VASP had its PBE-made files, a cubic box of 11 Å and the stated cutoff. Its error is against PySCF with all electrons, and includes those of its frozen cores, its overlapping spheres, its cutoff and its box, and that of PySCF's basis. The box's reached 3.5% in tests with Cs, at 3 eV. VASP's error is given as a percentage only where the all-electron repulsion is over 3 eV. A null is a run that didn't converge or finish, as VASP's may not where its spheres overlap far.", "values": [{"distance_Å": 0.45, "all_electrons_eV": 177.5, "VASP_eV": {"H and Os at 400 eV": 114.7, "H and Os_pv at 400 eV": 165.7, "H_h_GW and Os_sv_GW at 900 eV": 159.6}, "error_in_%": {"H and Os at 400 eV": -35.4, "H and Os_pv at 400 eV": -6.7, "H_h_GW and Os_sv_GW at 900 eV": -10.1}}, {"distance_Å": 0.5, "all_electrons_eV": 129.4, "VASP_eV": {"H and Os at 400 eV": 90.66, "H and Os_pv at 400 eV": 128.2, "H_h_GW and Os_sv_GW at 900 eV": 120.9}, "error_in_%": {"H and Os at 400 eV": -29.9, "H and Os_pv at 400 eV": -0.9, "H_h_GW and Os_sv_GW at 900 eV": -6.6}}, {"distance_Å": 0.6, "all_electrons_eV": 70.42, "VASP_eV": {"H and Os at 400 eV": 56.43, "H and Os_pv at 400 eV": 76.6, "H_h_GW and Os_sv_GW at 900 eV": 69.48}, "error_in_%": {"H and Os at 400 eV": -19.9, "H and Os_pv at 400 eV": 8.8, "H_h_GW and Os_sv_GW at 900 eV": -1.3}}, {"distance_Å": 0.7, "all_electrons_eV": 38.92, "VASP_eV": {"H and Os at 400 eV": 34.37, "H and Os_pv at 400 eV": 44.8, "H_h_GW and Os_sv_GW at 900 eV": 39.51}, "error_in_%": {"H and Os at 400 eV": -11.7, "H and Os_pv at 400 eV": 15.1, "H_h_GW and Os_sv_GW at 900 eV": 1.5}}, {"distance_Å": 0.8, "all_electrons_eV": 21.14, "VASP_eV": {"H and Os at 400 eV": 20.03, "H and Os_pv at 400 eV": 25.04, "H_h_GW and Os_sv_GW at 900 eV": 21.68}, "error_in_%": {"H and Os at 400 eV": -5.3, "H and Os_pv at 400 eV": 18.4, "H_h_GW and Os_sv_GW at 900 eV": 2.6}}, {"distance_Å": 0.9, "all_electrons_eV": 10.64, "VASP_eV": {"H and Os at 400 eV": 10.65, "H and Os_pv at 400 eV": 12.82, "H_h_GW and Os_sv_GW at 900 eV": 10.89}, "error_in_%": {"H and Os at 400 eV": 0.1, "H and Os_pv at 400 eV": 20.5, "H_h_GW and Os_sv_GW at 900 eV": 2.3}}, {"distance_Å": 1.0, "all_electrons_eV": 4.264, "VASP_eV": {"H and Os at 400 eV": 4.517, "H and Os_pv at 400 eV": 5.33, "H_h_GW and Os_sv_GW at 900 eV": 4.314}, "error_in_%": {"H and Os at 400 eV": 5.9, "H and Os_pv at 400 eV": 25.0, "H_h_GW and Os_sv_GW at 900 eV": 1.2}}, {"distance_Å": 1.1, "all_electrons_eV": 0.344, "VASP_eV": {"H and Os at 400 eV": 0.551, "H and Os_pv at 400 eV": 0.804, "H_h_GW and Os_sv_GW at 900 eV": 0.331}}, {"distance_Å": 1.2, "all_electrons_eV": -2.041, "VASP_eV": {"H and Os at 400 eV": -1.919, "H and Os_pv at 400 eV": -1.861, "H_h_GW and Os_sv_GW at 900 eV": -2.053}}, {"distance_Å": 1.3, "all_electrons_eV": -3.435, "VASP_eV": {"H and Os at 400 eV": -3.366, "H and Os_pv at 400 eV": -3.363, "H_h_GW and Os_sv_GW at 900 eV": -3.438}}, {"distance_Å": 1.4, "all_electrons_eV": -4.184, "VASP_eV": {"H and Os at 400 eV": -4.137, "H and Os_pv at 400 eV": -4.147, "H_h_GW and Os_sv_GW at 900 eV": -4.183}}, {"distance_Å": 1.5, "all_electrons_eV": -4.511, "VASP_eV": {"H and Os at 400 eV": -4.473, "H and Os_pv at 400 eV": -4.484, "H_h_GW and Os_sv_GW at 900 eV": -4.507}}, {"distance_Å": 1.6, "all_electrons_eV": -4.564, "VASP_eV": {"H and Os at 400 eV": -4.532, "H and Os_pv at 400 eV": -4.542, "H_h_GW and Os_sv_GW at 900 eV": -4.558}}]}, "notes_on_the_results": {"doubts": ["At 0.07, 0.1, 0.125, 0.15, 0.3 Å a coupled-cluster amplitude is over 0.25, so one determinant describes the pair poorly, and MP2 and CCSD(T) are less sure there."]}, "run_times": ["a free atom's levels in PySCF, in r²SCAN and then Hartree–Fock, to choose its frozen core, 2 runs (1 atoms): 2 to 20 s each on 16 vCPUs (AMD EPYC).", "all-electron runs of a free atom in PySCF: a search of its configurations in r²SCAN, and then LDA, PBE0, ωB97M-V, Hartree–Fock, MP2 and CCSD(T), 2 runs (1 atoms): 9 to 469 s each on 16 vCPUs (AMD EPYC, Intel Xeon).", "all-electron runs of the pair at each distance in PySCF: a search of its configurations in r²SCAN, and then LDA, PBE0, ωB97M-V, Hartree–Fock, MP2 and CCSD(T) (2 atoms): 3,157 s on 32 vCPUs (AMD EPYC).", "a search of the pair's configurations, in all-electron Hartree–Fock in PySCF (2 atoms): 805 s on 16 vCPUs (Intel Xeon).", "all-electron runs of a free atom in PySCF, from each high-spin filling of its s and d orbitals: r²SCAN, LDA, PBE0, ωB97M-V, Hartree–Fock, MP2 and CCSD(T) (1 atoms): 828 s on 16 vCPUs (AMD EPYC).", "all-electron r²SCAN single points without spin in PySCF, of the pair and its atoms (2 atoms): 75 s on 16 vCPUs (AMD EPYC)."]}